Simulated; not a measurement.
{"formula": "MgGeAs2", "space_group": "I-42d", "property": "point defect", "of": {"defect": "Li on Mg's site"}, "method": {"name": "DD-RSH-CAM supercell at one k-point, with the atoms relaxed from where r²SCAN left them after a search in PBEsol, and corrected for its size, with r²SCAN's changes of energy in a larger supercell of 96 atoms", "program": "VASP 6.6.1, with our DFT code for the band gap and the permittivities, and pydefect 0.10.1 for the correction", "known_error": "Four deep acceptors' levels were 0.4 to 1.2 eV deeper than measured; those tests had no larger supercell and no relaxation in the hybrid."}, "notes": ["Charges from +1 to −1 were calculated, in a supercell of 48 atoms whose images lie 10.9 Å apart. There, at one mean-value k-point, away from Γ, VASP relaxed seven defect structures with PBEsol, and then, with r²SCAN, the best at each charge that the defect held. A relaxation stops, often at its first step in the second functional, once it is predicted to gain under 4 meV more in the first or 8 meV in the second, and that gain is counted. One that runs out of steps may have up to 50 meV left. The size correction (after Kumagai and Oba) uses a static permittivity of 11.9 to 12.5 by axis.", "Only the nearest neighbours are listed, so longer bonds may be left out.", "The remaining notes are on the crystal's structure and ground state.", "The gap in r²SCAN is typically 20 to 30% too narrow, by our tests."], "caution": "Some of these results are doubtful; see the notes after them.", "values": {"host_band_gap_eV": 1.72, "stable_charges": [0, -1], "transition_levels": [{"charges": "0/-1", "above_valence_band_eV": null, "below_conduction_band_eV": null}]}, "structure": {"cell": {"a": 5.962, "c": 11.097}, "sites": [["Mg", "4a", 0, 0, 0], ["Ge", "4b", 0, 0, 0.5], ["As", "8d", 0.2752, 0.25, 0.125]], "relaxed_in": "r²SCAN", "starting_structure": "a calculated one from the Materials Project"}, "ground_state": {"method": "r²SCAN", "program": "our DFT code", "energy_above_hull_meV_per_atom": 8, "magnetic_order": "none"}, "notes_on_the_results": {"notes": ["VASP then relaxed the perfect cell and three of the defect's structures in DD-RSH-CAM, on the same lattice. The perfect cell's atoms moved by up to 0.03 Å, which gained 0.04 eV, and the defect's structures were given the same moves beforehand. The valence-band top is the perfect cell's highest level, moved by r²SCAN's step from its k-point to the true top. The gap of 1.72 eV is DD-RSH-CAM's by our DFT code on r²SCAN's structure, plus the 0.03 eV by which relaxing widened it at the cell's k-point. DD-RSH-CAM's share of exact exchange falls from 100% at short range to 10% at long range, which is the inverse of the crystal's electronic permittivity, and is half way between at 0.4 Å.", "A carrier is widely spread in the hybrid. In so small a cell its exchange with itself and the size correction then make its level too deep, so that isn't settled. In our tests such acceptors came out 0.15 to 0.35 eV deeper than measured.", "With r²SCAN, VASP also relaxed the states that are stable or nearly so in a larger supercell, of 96 atoms whose images lie 13.8 Å apart, and corrected them likewise. That changed their energies by −0.02 eV at 0 and −0.01 eV at −1. DD-RSH-CAM wasn't run in that cell, and its energies at those charges are given the same changes.", "As the Fermi level rises through the gap, the defect's charge goes from 0 to −1. (0/−1) isn't settled, and came out 0.20 eV above the valence-band top and 1.53 eV below the conduction-band bottom. No positive state was found to be stable in the gap (though the crossing (+1/0) lies only 0.23 eV inside the valence band).", "Counting from the valence-band top, the study from r²SCAN's energies, in HSE06's gap of 1.5 eV, has (0/−1) shallow, about 0.03 eV from the valence-band top by a hydrogen-like model.", "At a charge of −1, it has 4 As at 2.54 Å, where Mg had 4 As at 2.63 Å. At a charge of 0, with one unpaired electron and 33% of the atoms' spin on one As, it has 4 As at 2.53 to 2.63 Å, where Mg had 4 As at 2.63 Å.", "The defect's own relaxation in DD-RSH-CAM gained 0.02 eV at +1, 0.03 eV at 0 and 0.02 eV at −1. At a charge of 0 a carrier has a wide orbital, which in so small a cell gains up to 0.18 eV too much by exchange with itself, so it may be bound that much less.", "The following capture's numbers are only for information, and aren't settled, since its level isn't. At a charge of 0 the defect can capture an electron from the conduction-band bottom, which frees 1.53 eV. The atoms then move, by 1.6 amu^½ Å in mass-weighted distance, and give 0.13 eV to phonons, so the emission peaks at 1.39 eV. Of that relaxation, 0.04 eV is the correction for the cell's size, mostly for the ions' polarisation beyond it. The motion and its forces are only those within the cell. By the forces that set off that motion, the phonons' mean energy is 28 meV, and so the Huang–Rhys factor is 4.6. That makes the band 0.14 eV wide at half its height in the cold, and 0.20 eV at 300 K. The two states' parabolas cross 3.7 eV up, which is the classical barrier to capture without light. Any error in DD-RSH-CAM's gap passes into these energies."]}, "run_times": {"this_property": ["Our DFT code, r²SCAN DFPT permittivity and Born charges with their ground state (8 atoms, 147 k-points, 8×8×8 k-mesh for the density and further k-points of its own for the field's response): 40 s on 16 vCPUs (AMD EPYC).", "Our DFT code, RPA@r²SCAN dielectric matrix at one q-point with its ground state (8 atoms, 4 k-points, 823 empty bands, 150 eV screening cutoff): 15 s on 16 vCPUs (AMD EPYC).", "Our DFT code, DD-RSH-CAM single point (8 atoms, 75 k-points): 39 s on 16 vCPUs (AMD EPYC).", "Our DFT code, DD-RSH-CAM's screened stand-in single point with band energies (8 atoms, 75 k-points, bands at 5 k-points): 88 s on 16 vCPUs (AMD EPYC).", "Our DFT code, r²SCAN single point (8 atoms, 75 k-points): 8 s on 4 vCPUs (AMD EPYC).", "Our DFT code, HSE06 single point with band energies (8 atoms, 75 k-points, bands at 5 k-points): 66 s on 16 vCPUs (AMD EPYC).", "Our DFT code, r²SCAN single point with band energies (8 atoms, 5×5×5 k-mesh, bands at 4 k-points): 11 s on 4 vCPUs (AMD EPYC).", "Our DFT code, r²SCAN DFPT Γ-point phonons, permittivity and Born charges with their ground state (8 atoms, 147 k-points, 8×8×8 k-mesh for the density and further k-points of its own for the field's response): 7.6 min on 4 vCPUs (Intel Xeon Platinum 8259CL).", "pydefect, finite-size charge corrections, 12 runs: 2 to 3 s each on 4 vCPUs, summing to 29 s.", "Its runs, timed or not, include those on the perfect crystal, and the semilocal search for the defect's structures."]}}